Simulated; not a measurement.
{"formula": "Hf2Co3Pt3", "space_group": "Pmmm", "property": "magnetic ground state among collinear orders", "method": {"name": "r²SCAN", "program": "dft", "known_error": "On metals of V to Ni other than oxides and halides in our tests, it told rightly whether a magnet has a net moment or is an antiferromagnet in 82 of 96, made strong magnets' net moments 14% too large on average, and gave moments to 13 of 22 that have no magnetic order. Its competing phases and elements may have used any of our builds. Put on one zero, their energies agreed within 0.13 meV per atom in nine of ten, but about one magnetic run in fifty ended in another state."}, "notes": ["The moments are spins alone, and a site's is that within a sphere whose radius is about 0.4 of its atom's shortest bond.", "A label such as Co1 counts that element's sites, in the structure's order.", "The values with spin–orbit coupling rest on a further run, with no atom moved and the spins started along c. All the others leave it out.", "Moments that are too large can reverse the polarisation's sign, as they do in iron.", "r²SCAN puts the magnetic metals Cr, Fe and Co too low in energy beside many of their compounds, so one that has been made can seem unstable, most of all where that element is among its competing phases.", "In our tests r²SCAN made most magnetic metals' net moments too large, a few by over half. A weak moment can be several times too large, and even a large one may not be real."], "caution": "Some of these results are doubtful; see the notes after them.", "values": {"magnetic_order": "ferromagnetic", "kind_of_order_is_decided_in_this_method": true, "net_moment_μB_per_formula_unit": 2.7, "magnetisation_T": 0.27, "site_moments_μB": {"Hf": -0.2, "Co1": 1.23, "Co2": 1.12, "Co3": 1.49, "Pt1": 0.04}, "spin_polarisation_at_fermi_level_percent": -84, "with_spin_orbit": {"sizes_of_spin_moments_μB": {"Hf": 0.2, "Co": {"from": 1.15, "to": 1.51}}, "net_spin_moment_μB_per_formula_unit": 2.79}, "without_it_on_the_same_k_points": {"sizes_of_spin_moments_μB": {"Hf": 0.2, "Co": {"from": 1.13, "to": 1.5}}, "net_spin_moment_μB_per_formula_unit": 2.74}, "list_of_orders": [{"order": "parallel spins", "energy_meV_per_magnetic_atom": 0}, {"order": "spins opposed in none of the Co1–Co2 pairs at 2.74 Å and half of the Co2–Co3 pairs at 3.86 Å", "energy_meV_per_magnetic_atom": 45}, {"order": "spins opposed in half of the Co1–Co2 pairs at 2.74 Å and none of the Co2–Co3 pairs at 3.86 Å", "energy_meV_per_magnetic_atom": 64}]}, "structure": {"cell": {"a": 3.879, "b": 3.876, "c": 7.717}, "sites": [["Hf", "2q", 0, 0, 0.2396], ["Co", "1b", 0.5, 0, 0], ["Co", "1e", 0, 0.5, 0], ["Co", "1g", 0, 0.5, 0.5], ["Pt", "1d", 0.5, 0, 0.5], ["Pt", "2t", 0.5, 0.5, 0.2428]], "relaxed_in": "r²SCAN", "starting_structure": "a guess, made by putting other elements into a known structure and scaling its cell"}, "ground_state": {"method": "r²SCAN", "program": "dft", "energy_above_hull_meV_per_atom": 60}, "notes_on_the_results": {"notes": ["By their coarse meshes of k-points, the list's energies can be several meV off.", "The polarisation is averaged over about 0.1 eV, and is negative since it favours the minority spin.", "This is the lowest state found from 16 collinear starts. The list's distances and energies, per Co, are from rougher runs with fewer k-points, on the structure relaxed from parallel spins. With the two compared states relaxed and with the full k-points, the best other state lies 42 meV per Co higher. The list leaves out further states, from +81 up."]}}